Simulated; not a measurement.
{"material": "I4/mmm Pt₂Si(100) on I4/mcm Ta₂B(001)", "family": "joints between two conductors", "design": {"substrate": "Ta2B", "film": "Pt2Si", "fit": 1}, "method": "One abrupt interface between two stoichiometric slabs in vacuum, at 0 K, with the film strained to the substrate. Indices are on the axes of each space group's standard setting. Each crystal was relaxed beforehand in r²SCAN+rVV10 in VASP. The learned potential PET-MAD ranked its faces and endings, and with D3 chose the arrangement, and but for magnetic metals and some other magnets set the film's thinning and inner displacements and each slab's far face, which DFT holds as they are. r²SCAN+rVV10 in our DFT code (PAW, 480 eV, dipole correction) relaxed up to 6 Å on each side of the interface, and the same atoms of each slab alone, for up to three pairs of endings. The values are those of the pair with the highest work of separation less the cost of its two cuts, which is the potential's less what the bare slabs gain in DFT.", "check_against_measurements": {"summary": "The works were compared with published values for 30 pairs. The 6 pairs of solid elements, whose values rest on estimated surface energies, were 0.27 J/m² off (root mean square), but the 24 of a metal on a carbide, nitride or boride, mostly measured as liquid drops and then raised by 28% (the median by which the solid metals' calculated surface energies exceed their liquids' measured surface tensions), were 1.3 J/m² too high on average, and their differences hardly beat predicting none (1.15 against 1.26 J/m²). The work functions of 41 faces, nearly all of elements, were 0.31 eV off, and 0.11 eV too low on average. Works between other compounds, and the distance, are unchecked. About a fifth of the library was added after this comparison: most of its magnets, ordered alloys and semimetals, every crystal of over 24 atoms, and those with Pr, Nd or a noble gas.", "properties": {"work of separation": {"bar": "missed, with an error in a change of 1.18 J/m², against a bar of 0.45 and 1.44 for predicting no change", "least_change_taken_as_resolved": "1.45 J/m²"}, "contact potential": {"bar": "missed, with an error in a change of 0.41 eV, against a bar of 0.30 and 0.82 for predicting no change", "least_change_taken_as_resolved": "0.45 eV"}}}, "warnings": ["Nothing tests how far the two crystals would react in time, or whether this interface could be grown. Other faces, endings or oxygen contents can give very different values."], "caution": "Some of these results are doubtful; see the notes after them.", "substrate": {"formula": "Ta2B", "space_group": "I4/mcm", "lattice_lengths_A": [5.768, 5.768, 4.861], "face": "(001)", "cells_in_the_ending": 1, "outer_planes_before_relaxing": "Ta₄, B₂ at 1.2 Å, Ta₄ at 2.4 Å", "on_the_relaxed_bare_face": "each element's outermost atom lies at a depth of 0.0 Å for Ta and 1.1 Å for B", "bare_work_function_eV": 5.03}, "film": {"formula": "Pt2Si", "space_group": "I4/mmm", "lattice_lengths_A": [3.938, 3.938, 5.954], "face": "(100)", "cells_in_the_ending": 1, "outer_planes_before_relaxing": "Pt₂Si, Pt₂Si at 2.0 Å", "on_the_relaxed_bare_face": "each element's outermost atom lies at a depth of 0.0 Å for Si and 0.1 Å for Pt", "note": "The lattice lengths are the unstrained crystal's, and the bare levels the strained film's.", "bare_work_function_eV": 5.37}, "fit": "3 cells of Pt₂Si(100) on 2 of Ta₂B(001), with [001] along [010], in 66.5 Å² and 114 atoms; the film is strained by −2.4% and −3.1% in the plane and +3.6% along its normal", "values": {"work_of_separation_J_per_m2": 4.55, "shortest_distance_across_A": 2.64, "contact_potential_eV": 0.35}, "standard_errors": {}, "definitions": {"work_of_separation_J_per_m2": "The energy to part the interface into two relaxed slabs, with the film still strained.", "shortest_distance_across_A": "The shortest distance between an atom of the substrate and one of the film.", "contact_potential_eV": "The film's work function less the substrate's, on the bare faces that join."}, "search": ["the learned potential PET-MAD, with D3's dispersion, relaxed 30 placings of 3 pairs of endings, and has a work of separation of 4.80 J/m² for this one", "Ta₂B ends, before relaxing and in one cell of its face, in Ta₄, B₂ at 1.2 Å, Ta₄ at 2.4 Å", "Pt₂Si ends, before relaxing and in one cell of its face, in Pt₂Si, Pt₂Si at 2.0 Å"], "other_endings": ["in the same DFT with Ta₂B ending in B, Ta₄ at 1.2 Å, B₂ at 2.4 Å (the cut goes through a plane of B₂, and leaves it partly filled, with B), which ranks 0.36 J/m² behind: contact potential +0.13 eV and work of separation 4.18 J/m², with a bare work function of 5.24 eV for Ta₂B and Pt–B nearest across (its joined cell's furthest atom, of Si, moved 1.79 Å; less sure, for a rearranged joined cell)", "in the same DFT with Ta₂B ending in B₂, Ta₄ at 1.2 Å, B₂ at 2.4 Å, which ranks 1.07 J/m² behind: contact potential −0.12 eV and work of separation 3.48 J/m², with a bare work function of 5.49 eV for Ta₂B and Si–B nearest across (its joined cell's furthest atom, of Si, moved 0.86 Å)"], "bonding": "shortest distance across 2.64 Å (Pt–Ta, the film's atom first); contacts within 1.17 times their covalent radii and 0.7 Å of both atoms' shortest: Pt–Ta 30.1 per nm² at 2.64–3.26 Å, Si–Ta 13.5 per nm² at 2.68–3.19 Å", "structure": {"cell_A": [[5.768, 0.0, 0.0], [0.0, 11.536, 0.0], [0.0, 0.0, 35.84]], "symbols": "B B Ta Ta Ta Ta B B Ta Ta Ta Ta B B Ta Ta Ta Ta B B Ta Ta Ta Ta B B Ta Ta Ta Ta B B Ta Ta Ta Ta B B Ta Ta Ta Ta B B Ta Ta Ta Ta B B Ta Ta Ta Ta B B Ta Ta Ta Ta Pt Pt Si Pt Pt Si Pt Pt Si Pt Pt Si Pt Pt Si Pt Pt Si Pt Pt Si Pt Pt Si Pt Pt Si Pt Pt Si Pt Pt Si Pt Pt Si Pt Pt Si Pt Pt Si Pt Pt Si Pt Pt Si Pt Pt Si Pt Pt Si", "substrate_atoms": 60, "positions_from_the_learned_potential_A": [[2.89, 2.88, 6.5], [0.0, 0.0, 6.51], [1.91, 0.98, 7.14], [3.87, 4.79, 7.14], [4.79, 1.91, 7.14], [0.98, 3.87, 7.14], [0.0, 11.53, 8.34], [2.89, 2.88, 8.34], [4.8, 3.85, 9.58], [0.97, 1.92, 9.58], [1.92, 4.8, 9.58], [3.86, 0.97, 9.58], [2.88, 2.88, 10.83], [0.0, 11.54, 10.83], [1.93, 0.96, 12.01], [3.84, 4.81, 12.02], [4.81, 1.93, 12.01], [0.96, 3.85, 12.02], [0.0, 0.0, 13.15], [2.88, 2.88, 13.27], [4.81, 3.84, 14.44], [0.95, 1.92, 14.43], [1.91, 4.8, 14.45], [3.86, 0.95, 14.44], [2.87, 2.87, 15.56], [0.01, 0.02, 15.7], [1.91, 0.99, 16.82], [3.88, 4.73, 16.86], [4.79, 1.93, 16.83], [0.98, 3.93, 16.94], [2.89, 8.65, 6.5], [0.0, 5.77, 6.51], [1.91, 6.75, 7.14], [3.87, 10.56, 7.14], [4.79, 7.68, 7.14], [0.98, 9.63, 7.14], [0.0, 5.77, 8.34], [2.89, 8.65, 8.34], [4.8, 9.62, 9.58], [0.97, 7.68, 9.58], [1.92, 10.57, 9.58], [3.86, 6.74, 9.58], [2.88, 8.65, 10.83], [0.0, 5.77, 10.83], [1.93, 6.74, 12.03], [3.84, 10.56, 12.02], [4.8, 7.69, 12.03], [0.97, 9.6, 12.02], [5.77, 5.76, 13.24], [2.89, 8.65, 13.38], [4.83, 9.64, 14.46], [0.93, 7.69, 14.44], [1.91, 10.61, 14.43], [3.85, 6.71, 14.47], [2.89, 8.65, 15.48], [5.76, 5.76, 15.61], [1.86, 6.74, 16.79], [3.88, 10.53, 16.88], [4.79, 7.64, 16.93], [1.02, 9.68, 16.82], [2.56, 7.5, 29.26], [5.39, 7.51, 29.26], [3.97, 9.43, 29.34], [5.4, 9.43, 27.22], [2.54, 9.43, 27.22], [1.09, 7.51, 27.34], [2.5, 7.51, 25.21], [5.44, 7.51, 25.21], [3.97, 9.43, 25.23], [5.37, 9.43, 23.18], [2.54, 9.4, 23.19], [1.08, 7.49, 23.16], [2.47, 7.43, 21.13], [5.4, 7.52, 21.16], [3.86, 9.41, 21.07], [5.33, 9.65, 19.12], [2.89, 8.63, 18.66], [0.83, 7.63, 19.09], [2.56, 11.35, 29.26], [5.39, 11.35, 29.26], [3.97, 1.74, 29.34], [5.4, 1.74, 27.22], [2.54, 1.74, 27.22], [1.09, 11.35, 27.34], [2.5, 11.35, 25.21], [5.44, 11.35, 25.21], [3.97, 1.74, 25.23], [5.41, 1.75, 23.21], [2.55, 1.75, 23.22], [1.08, 11.34, 23.18], [2.52, 11.33, 21.22], [5.47, 11.4, 21.18], [4.02, 1.77, 21.2], [0.57, 2.0, 19.11], [3.83, 0.75, 18.99], [1.43, 11.22, 19.1], [2.56, 3.66, 29.26], [5.39, 3.66, 29.26], [3.97, 5.58, 29.34], [5.4, 5.58, 27.22], [2.54, 5.58, 27.22], [1.09, 3.66, 27.34], [2.5, 3.66, 25.21], [5.44, 3.66, 25.21], [3.97, 5.59, 25.23], [5.37, 5.59, 23.18], [2.55, 5.57, 23.18], [1.09, 3.68, 23.15], [2.54, 3.61, 21.12], [5.5, 3.67, 21.1], [4.02, 5.54, 21.05], [5.49, 5.55, 18.96], [2.58, 5.43, 19.08], [2.76, 2.95, 18.79]], "relaxed_positions_A": [[2.89, 2.88, 6.5], [0.0, 0.0, 6.51], [1.91, 0.98, 7.14], [3.87, 4.79, 7.14], [4.79, 1.91, 7.14], [0.98, 3.87, 7.14], [0.0, 11.53, 8.34], [2.89, 2.88, 8.34], [4.8, 3.85, 9.58], [0.97, 1.92, 9.58], [1.92, 4.8, 9.58], [3.86, 0.97, 9.58], [2.88, 2.88, 10.83], [0.0, 11.54, 10.83], [1.94, 0.95, 12.0], [3.84, 4.81, 12.0], [4.82, 1.93, 12.0], [0.96, 3.84, 12.0], [0.0, -0.01, 13.19], [2.88, 2.88, 13.22], [4.81, 3.84, 14.41], [0.95, 1.92, 14.4], [1.92, 4.8, 14.42], [3.84, 0.95, 14.41], [2.87, 2.89, 15.62], [0.01, 0.01, 15.71], [1.91, 1.0, 16.83], [3.89, 4.76, 16.83], [4.81, 1.91, 16.81], [0.94, 3.92, 16.92], [2.89, 8.65, 6.5], [0.0, 5.77, 6.51], [1.91, 6.75, 7.14], [3.87, 10.56, 7.14], [4.79, 7.68, 7.14], [0.98, 9.63, 7.14], [0.0, 5.77, 8.34], [2.89, 8.65, 8.34], [4.8, 9.62, 9.58], [0.97, 7.68, 9.58], [1.92, 10.57, 9.58], [3.86, 6.74, 9.58], [2.88, 8.65, 10.83], [0.0, 5.77, 10.83], [1.94, 6.72, 12.01], [3.84, 10.57, 12.01], [4.81, 7.7, 12.01], [0.96, 9.6, 12.0], [5.77, 5.77, 13.23], [2.89, 8.65, 13.27], [4.82, 9.62, 14.44], [0.96, 7.69, 14.42], [1.92, 10.58, 14.41], [3.85, 6.72, 14.43], [2.89, 8.64, 15.6], [5.77, 5.76, 15.62], [1.87, 6.7, 16.8], [3.9, 10.55, 16.87], [4.81, 7.63, 16.92], [1.01, 9.67, 16.84], [2.55, 7.52, 29.31], [5.38, 7.52, 29.32], [3.96, 9.44, 29.39], [5.38, 9.44, 27.28], [2.53, 9.44, 27.28], [1.07, 7.52, 27.4], [2.49, 7.52, 25.27], [5.42, 7.52, 25.27], [3.95, 9.44, 25.29], [5.35, 9.44, 23.2], [2.53, 9.4, 23.22], [1.06, 7.51, 23.18], [2.45, 7.41, 21.1], [5.37, 7.53, 21.18], [3.82, 9.41, 21.05], [5.3, 9.66, 19.11], [2.9, 8.6, 18.6], [0.81, 7.62, 19.09], [2.55, 11.36, 29.31], [5.38, 11.36, 29.32], [3.96, 1.75, 29.39], [5.38, 1.75, 27.28], [2.53, 1.75, 27.28], [1.07, 11.37, 27.4], [2.49, 11.37, 25.27], [5.42, 11.37, 25.27], [3.95, 1.75, 25.29], [5.41, 1.75, 23.25], [2.55, 1.76, 23.25], [1.07, 11.34, 23.22], [2.5, 11.34, 21.24], [5.43, 11.41, 21.18], [4.02, 1.79, 21.21], [0.43, 2.05, 19.08], [3.73, 0.77, 18.97], [1.32, 11.31, 19.14], [2.55, 3.67, 29.31], [5.38, 3.67, 29.32], [3.96, 5.6, 29.39], [5.38, 5.6, 27.28], [2.53, 5.6, 27.28], [1.07, 3.68, 27.4], [2.49, 3.68, 25.27], [5.42, 3.68, 25.27], [3.95, 5.6, 25.29], [5.37, 5.6, 23.22], [2.54, 5.6, 23.22], [1.08, 3.69, 23.21], [2.56, 3.64, 21.21], [5.51, 3.67, 21.16], [4.03, 5.55, 21.06], [5.51, 5.53, 18.97], [2.6, 5.35, 19.06], [2.62, 2.93, 18.9]], "largest_force_eV_per_A": 0.064}, "notes_on_the_results": {"warnings": ["The joined cell has rearranged, moving an atom of Si in Pt₂Si by 1.7 Å, and another search could end elsewhere."]}, "run_times": ["structure search with the learned potential PET-MAD and D3 (114 atoms): 277 s on 16 vCPUs (AMD EPYC).", "r²SCAN+rVV10 relaxation of a slab in our DFT code, 7 runs (54 to 114 atoms): 89 to 554 s each on 16 vCPUs (AMD EPYC).", "r²SCAN+rVV10 single point of a slab in our DFT code, 7 runs (54 to 114 atoms): 34 to 433 s each on 16 vCPUs (AMD EPYC, Intel Xeon)."]}